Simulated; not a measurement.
{"series": "Core levels of the products of the adsorption of O on hydroxylated SiO₂", "what_changes": "its form and face", "about": "These values are gathered from the members' own records, and the series may have further members that aren't given here. A pair of members is compared in the methods that have both. The methods disagree on it if two put it in opposite orders, each by more than any stated margin, and it's otherwise too close to tell if one is within that margin. Signs are counted likewise. A percentage is null where the mean size is within the margin. Agreement between methods doesn't show that they're right.", "quantities": [{"quantity": "O 1s binding energy from the clean face's vacuum level, in eV", "methods_and_checks": ["Plane-wave PAW DFT in VASP 6.6.1, as the difference of total energies with and without a core hole, corrected on a surface for the hole's periodic images. Each functional takes the same structure, which r²SCAN+rVV10 in our DFT code relaxed, mostly from a learned potential's proposal. Each element's binding energies are tied to one measured line, so the functionals' agreement on their size shows little, and it's their changes between members that test them. The runs have a frozen core, and on our test molecules r²SCAN's 2p shifts of Al, Si, P and S were on average 6 to 7% larger than all-electron PySCF's, by up to 0.6 eV, and some metals' were off by as large a share or more. A small shift whose initial- and final-state parts nearly cancel can be off by a larger one. A member with unlike atoms of an element gives the sort that its note names. Unless the quantity names an element, that atom can be of another element from one member to the next, as the one that binds comes first. Outside metals each face has its own zero, its vacuum level, so a change of binding energy between faces includes that of their potentials, and spectra wouldn't show it as it stands. Members can differ in their site and coverage, and their own records have the known errors."], "members": [{"member": "α-quartz SiO₂(0001) with 9.7 geminal silanols per nm²", "note": "1s of O, bonded to O and Si of the surface; its own record has a doubt; its sort is unchecked against measurements. Its energy was slow to settle, probably as electrons drifted into a level that the hole pulls down, so every functional's value may include some or all of that transfer.", "HSE06": 539.28, "PBEsol": 539.19}, {"member": "α-quartz SiO₂(10-10) with 7.6 vicinal silanols per nm²", "note": "1s of O, bonded to O and Si of the surface; its own record has a doubt; its sort is unchecked against measurements. Its energy was slow to settle, probably as electrons drifted into a level that the hole pulls down, so every functional's value may include some or all of that transfer.", "HSE06": 539.43, "PBEsol": 539.41}, {"member": "α-cristobalite SiO₂(101) with 4.9 single silanols per nm²", "note": "1s of O, bonded to O and Si of the surface; its own record has a doubt; its sort is unchecked against measurements. Its energy was slow to settle, probably as electrons drifted into a level that the hole pulls down, so every functional's value may include some or all of that transfer.", "r²SCAN": 539.23, "HSE06": 539.31, "PBEsol": 539.27}]}, {"quantity": "shift from the substrate's own line, of a surface atom that the species has changed, in eV", "methods_and_checks": ["Plane-wave PAW DFT in VASP 6.6.1, as the difference of total energies with and without a core hole, corrected on a surface for the hole's periodic images. Each functional takes the same structure, which r²SCAN+rVV10 in our DFT code relaxed, mostly from a learned potential's proposal. Each element's binding energies are tied to one measured line, so the functionals' agreement on their size shows little, and it's their changes between members that test them. The runs have a frozen core, and on our test molecules r²SCAN's 2p shifts of Al, Si, P and S were on average 6 to 7% larger than all-electron PySCF's, by up to 0.6 eV, and some metals' were off by as large a share or more. A small shift whose initial- and final-state parts nearly cancel can be off by a larger one. A member with unlike atoms of an element gives the sort that its note names. Unless the quantity names an element, that atom can be of another element from one member to the next, as the one that binds comes first. Outside metals each face has its own zero, its vacuum level, so a change of binding energy between faces includes that of their potentials, and spectra wouldn't show it as it stands. Members can differ in their site and coverage, and their own records have the known errors."], "members": [{"member": "α-quartz SiO₂(0001) with 9.7 geminal silanols per nm²", "note": "2p3/2 of surface Si bonded to 3 O, and to O of the species; its sort is unchecked against measurements", "r²SCAN": -0.06, "HSE06": -0.04, "PBEsol": -0.05}, {"member": "α-quartz SiO₂(10-10) with 7.6 vicinal silanols per nm²", "note": "2p3/2 of surface Si bonded to 3 O, and to O of the species; its sort is unchecked against measurements", "r²SCAN": 0.08, "HSE06": 0.1, "PBEsol": 0.09}, {"member": "α-cristobalite SiO₂(101) with 4.9 single silanols per nm²", "note": "2p3/2 of surface Si bonded to 3 O, and to O of the species; its sort is unchecked against measurements", "r²SCAN": 0.01, "HSE06": 0.03, "PBEsol": 0.02}], "agreement": {"margin": 0.1, "all methods": {"on_each_member's_sign": {"agree": 0, "disagree": 0, "too_close_to_tell": 3}, "on_each_pair's_order": {"agree": 1, "disagree": 0, "too_close_to_tell": 2}}, "HSE06 against r²SCAN": {"on_each_member's_sign": {"agree": 0, "disagree": 0, "too_close_to_tell": 3}, "on_each_pair's_order": {"agree": 1, "disagree": 0, "too_close_to_tell": 2}, "mean_difference": 0.02, "mean_absolute_difference_as_percent_of_the_mean_size": null, "mean_absolute_difference_in_changes_between_members_as_percent_of_their_mean_size": null}, "PBEsol against r²SCAN": {"on_each_member's_sign": {"agree": 0, "disagree": 0, "too_close_to_tell": 3}, "on_each_pair's_order": {"agree": 1, "disagree": 0, "too_close_to_tell": 2}, "mean_difference": 0.01, "mean_absolute_difference_as_percent_of_the_mean_size": null, "mean_absolute_difference_in_changes_between_members_as_percent_of_their_mean_size": null}}}]}